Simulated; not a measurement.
{"formula": "CaPb2P2", "space_group": "P6_3/mmc", "property": "refractive index and optical absorption", "method": {"name": "r²SCAN+rVV10 by independent particles, moved to HSE06's gap, without excitons, local fields, phonons or spin–orbit coupling", "program": "dft", "known_error": "In our tests on 54 crystals with direct gaps over 1.2 eV, it missed the refractive index measured below the gap by 3% on average, while Abbe numbers were about a quarter too high, and absorption near the edge was often only half the measured."}, "notes": ["Local fields would lower the index and the absorption most for light polarised perpendicular to its layers. In our tests on four layered semiconductors, that index less the one within the layers was 0.2 to 0.6 too high, so a large birefringence may be half the real one, and a small one many times too small or of the wrong sign. If p, d or f levels of Pb form a band edge, spin–orbit coupling mixes them, which can shrink the spread between polarisations.", "The remaining notes are on the crystal's structure and ground state.", "Without spin–orbit coupling, the gap in r²SCAN+rVV10 of a compound of Pb, Bi or Po can be far wider than the real one, as it is in PbTe and Bi₂Te₃."], "caution": "Some of these results are doubtful; see the notes after them.", "structure": {"cell": {"a": 4.038, "c": 20.968}, "sites": [["Ca", "2a", 0, 0, 0], ["Pb", "4f", "1/3", "2/3", 0.1538], ["P", "4f", "1/3", "2/3", 0.5839]], "relaxed_in": "r²SCAN+rVV10", "starting_structure": "a calculated one, made by putting other elements into a structure from the Materials Project or the Crystallography Open Database and relaxing it with the learned potential PET-OMat"}, "values": {"refractive_index_at_long_wavelengths": 3.27, "electronic_permittivity": 10.7, "refractive_index_at_589_nm": 3.98, "refractive_index_at_589_nm_by_polarisation": {"across c": 4.24, "along c": 3.41}, "birefringence_at_long_wavelengths": 0.181, "birefringence_at_589_nm": 0.832, "abbe_number": null, "onset_of_direct_absorption_at_1_per_μm_eV": 1.23, "onset_above_band_gap_eV": 0.68, "onset_of_direct_absorption_at_10_per_μm_eV": 1.99, "direct_absorption_at_589_nm_per_μm": 14, "efficiency_of_an_ideal_solar_cell_0.5_μm_thick_by_direct_absorption_percent": 10.6}, "ground_state": {"method": "r²SCAN+rVV10", "program": "dft", "energy_above_hull_meV_per_atom": 32, "magnetic_order": "none"}, "notes_on_the_results": {"notes": ["Every transition is moved up by 0.18 eV, which makes the least direct gap 0.81 eV, as in HSE06. The band gap in HSE06 is 0.54 eV, and without phonons nothing is absorbed between the two.", "The transition across r²SCAN+rVV10's least direct gap, at Γ, is allowed: its Kane energy 2|p|²/m is 1.70 eV, as a mean over polarisations (0.00 across c and 5.1 along c).", "Direct absorption that is under 1 per μm, but can still matter in a thick piece, begins at the least direct gap of 0.81 eV.", "Some polarisation reaches 1 per μm at 0.87 eV, and at 1.53 eV all of them do, a spread of 0.67 eV. By axis, it is first reached at 1.53 eV across c and 0.87 eV along c.", "Up to 8 eV, the mean ε₂, smoothed by 0.1 eV, has a peak of 21 at 4.2 eV.", "Light of 589 nm lies above the direct gap, so the index there is the real part of a complex one, which we haven't tested and which can change fast with the wavelength. The mean index rises by 0.0728 from 656 to 486 nm, for an Abbe number of 41.0, which doesn't count, since the crystal absorbs at or near those wavelengths.", "Sunlight (AM1.5G) offers 65.1 mA/cm² above the band gap of 0.54 eV, of which a film 500 nm thick on a mirror, with no reflection at its front, absorbs 42.6 by direct transitions. With only the radiative loss of a perfect absorber with that gap, a film's efficiency would be 10.6%.", "Spin–orbit coupling, which is left out, narrows the least direct gap by 0.10 eV, and may move the onsets by as much.", "The onsets share the error of HSE06's gap. In our tests on 27 semiconductors to which it gave under 1 eV, HSE06 missed the measured gap by 0.2 eV on average.", "The remaining notes are on the crystal's structure and ground state.", "The crystal lies 32 meV per atom above another structure of this formula, one from Alexandria in space group R-3m."]}, "run_times": {"this_property": ["HSE06 single point with band energies (10 atoms, 98 k-points, bands at 4 k-points): 38 s on 16 vCPUs (AMD EPYC).", "r²SCAN+rVV10 single point with independent-particle optics (10 atoms, 162 k-points, 111 bands, k·p interpolation between the k-points): 55 s on 4 vCPUs (Intel Xeon).", "r²SCAN+rVV10 single point with independent-particle optics (10 atoms, 162 k-points, 1 k-point for the optics, 27 empty bands): 29 s on 4 vCPUs (Intel Xeon).", "Together these used 16 vCPU-minutes."]}}